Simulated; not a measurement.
{"series": "The residual resistivity of Mo (bcc) with Zn on sites of Mo", "what_changes": "their number", "about": "These values are gathered from the members' own records, and the series may have further members that aren't given here. A pair of members is compared in the methods that have both. The methods disagree on it if two put it in opposite orders, each by more than any stated margin, and it's otherwise too close to tell if one is within that margin. Signs are counted likewise. A percentage is null where the mean size is within the margin. Agreement between methods doesn't show that they're right.", "quantities": [{"quantity": "the residual resistivity, in µΩ·cm", "methods_and_checks": ["The Kubo–Greenwood formula on plane-wave DFT in VASP, with our own extrapolation from an added scattering rate η to none, in three random supercells of about 200 sites, with their atoms at rest after relaxations by a learned potential and then PBEsol. The cells' scatter leaves a value unsure by several per cent or more, in all the methods alike, so close members' order is unsure. We didn't calculate whether a crystal would hold so much disorder. We compared about 680 of our results with about 3 defects for each 100 sites, in PBEsol, with the dilute limit by another method and program, which they needn't match exactly. In hosts with ample carriers, about 530 defects with no spin gave a median of 0.99 times that limit, with four fifths between 0.78 and 1.22 times, and all between 0.3 and 2.5. Another 70 weak scatterers, whose limit is under 5 µΩ·cm, gave 0.8 to 2.3 times, and 34 that were run with spin 0.2 to 1.9. In semimetals and other hosts with few carriers, 46 gave 0.1 to 3.3 times. That leaves out the cases that we call unresolved and ten whose guests lay in another place, and no larger amount was compared. The functionals share these errors, so their spread is no bound on them. This method narrowly passed its lab check on crystals. r²SCAN (or PBEsol, for three with moments) was off by a factor of 1.32 on average, where our limit for passing is 1.35, against the measured residual resistivities of 21 crystals with 2 to 26% of vacancies or solutes. It gave 0.6 to 1.3 times the measured value, but 3.5 times for one nitride whose perfect crystal is unstable. It put in the right order all ten pairs that differ only in amount, and whose measured values differ by over 20%. None had interstitials or exchanged atoms, and none was of NiAl, TiN, Ru, Mo, Rh or Ir."], "members": [{"member": "3.0 for each 100 of all its sites", "r²SCAN": 18.7, "PBEsol": 18.9, "LDA": 19.1}, {"member": "6.0 for each 100 of all its sites", "r²SCAN": 36.8, "PBEsol": 36.3, "LDA": 36.2}, {"member": "12.0 for each 100 of all its sites", "r²SCAN": 69.4, "PBEsol": 67.5, "LDA": 66.6}], "agreement": {"margin": 2.0, "all methods": {"on_each_member's_sign": {"agree": 3, "disagree": 0}, "on_each_pair's_order": {"agree": 3, "disagree": 0}}, "PBEsol against r²SCAN": {"on_each_member's_sign": {"agree": 3, "disagree": 0}, "on_each_pair's_order": {"agree": 3, "disagree": 0}, "mean_difference": -0.733, "mean_absolute_difference_as_percent_of_the_mean_size": 2.1, "mean_absolute_difference_in_changes_between_members_as_percent_of_their_mean_size": 4.1}, "LDA against r²SCAN": {"on_each_member's_sign": {"agree": 3, "disagree": 0}, "on_each_pair's_order": {"agree": 3, "disagree": 0}, "mean_difference": -1.0, "mean_absolute_difference_as_percent_of_the_mean_size": 3.0, "mean_absolute_difference_in_changes_between_members_as_percent_of_their_mean_size": 6.3}}}]}